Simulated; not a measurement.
{"formula": "Ta4CTe5", "space_group": "C2/m", "property": "band gap", "method": {"name": "HSE06, without phonons or spin–orbit coupling, but for the values that name the coupling", "program": "dft", "known_error": "In our tests HSE06 closed several narrow gaps, of up to 0.3 eV, and an optical one of 0.75 eV. A zero can also be false where the real crystal has a lower symmetry."}, "notes": ["The calculation keeps the crystal's symmetry, so it could miss a gap that needs orbitals or charges to order, or atoms to pair."], "values": {"band_gap_eV": 0.0, "band_gap_with_spin_orbit_eV": 0.0}, "structure": {"cell": {"a": 17.41, "b": 3.616, "c": 7.657, "beta": 103.08}, "sites": [["Ta", "4i", 0.1226, 0, 0.063], ["Ta", "4i", 0.4982, 0, 0.1838], ["C", "2a", 0, 0, 0], ["Te", "2c", 0, 0, 0.5], ["Te", "4i", 0.3339, 0, 0.1713], ["Te", "4i", 0.3405, 0, 0.6578]], "relaxed_in": "r²SCAN", "starting_structure": "a calculated one from the Alexandria database"}, "ground_state": {"method": "r²SCAN", "program": "dft", "energy_above_hull_meV_per_atom": 60, "band_gap_eV": 0.0, "band_gap_with_spin_orbit_eV": 0.0, "magnetic_order": "none"}, "notes_on_the_results": {"notes": ["When HSE06 is made self-consistent with spin–orbit coupling, there is still no gap."]}, "run_times": {"this_property": ["HSE06 single point with band energies (10 atoms, 80 k-points, bands at 14 k-points): 33 s on 16 vCPUs (AMD EPYC).", "HSE06 single point (10 atoms, 80 k-points): 27 s on 16 vCPUs (AMD EPYC).", "r²SCAN+SOC single point with band energies (10 atoms, 135 k-points, with a search for the band edges over many further k-points): 16 s on 16 vCPUs (AMD EPYC).", "HSE06+SOC single point with band energies (10 atoms, 80 k-points, bands at 4 k-points): 7.3 min on 32 vCPUs (Intel Xeon).", "Together these used 4.2 vCPU-hours."]}}